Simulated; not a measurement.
{"formula": "Ge", "space_group": "Fd-3m", "property": "core-level binding energy in X-ray photoemission", "of": {"line": "Ge 3d5/2"}, "method": {"name": "HSE06 without the valence electrons' spin–orbit coupling, with a core electron taken out of one atom in a supercell of 32 atoms, and the valence electrons relaxed (ΔSCF)", "program": "dft", "known_error": "In our tests without moments, this calculation in HSE06 put 15 measured lines of elements past Ti too low by 0.4 to 2.8 eV, so only differences between one element's crystals should be set against measurements."}, "notes": ["The hole leaves the supercell charged. The DFT code adds 0.13 eV for its periodic images, with the electrons' permittivity of 17.5 that it gives in r²SCAN.", "Counted from the valence band's top, an energy tells as much of that top as of the atom's charge, and a spectrum that is counted from the Fermi level would lie higher.", "The energies are the calculation's own, with no measured line to set their scale. In the supercell, the DFT code's search for a lower state of the electrons was off. Satellites, vibrations and surfaces are left out."], "caution": "The crystal's structure or ground state is in some doubt; see the notes after the results.", "values": {"binding_energy_from_the_valence_band_top_eV": 28.96, "counted_from": "the valence band's top"}, "structure": {"origin_choice": 2, "cell": {"a": 5.673}, "sites": [["Ge", "8a", 0.125, 0.125, 0.125]], "relaxed_in": "r²SCAN", "starting_structure": "a measured one from the Crystallography Open Database"}, "ground_state": {"method": "r²SCAN", "program": "dft", "energy_above_hull_meV_per_atom": 0, "magnetic_order": "none"}, "notes_on_the_results": {"notes": ["The same calculation in plain r²SCAN gives 29.95 eV. Part of that difference is the core's own, and alike in all of the element's crystals.", "The remaining notes are on the crystal's structure and ground state.", "In r²SCAN, a gap as narrow as this crystal's is often half the real one, or less."]}, "run_times": {"this_property": ["HSE06 single point (2 atoms, 432 k-points): 9 s on 16 vCPUs (AMD EPYC).", "r²SCAN DFPT permittivity and Born charges with their ground state (2 atoms, 9×9×9 k-mesh, 9×9×9 k-mesh for the density and further k-points of its own for the field's response): 10 s on 4 vCPUs (AMD EPYC).", "pydefect, image-charge correction: 2 s on 4 vCPUs (Intel Xeon).", "HSE06 ΔSCF core-level binding energy from a ground state and a spin-polarised core-hole run (32 atoms, 3×3×3 k-mesh): 9.0 min on 16 vCPUs (AMD EPYC).", "r²SCAN single point (2 atoms, 432 k-points): 5 s on 4 vCPUs (AMD EPYC).", "r²SCAN ΔSCF core-level binding energy from a ground state and a spin-polarised core-hole run (32 atoms, 3×3×3 k-mesh): 36 s on 16 vCPUs (AMD EPYC).", "Together these used 2.6 vCPU-hours."]}}